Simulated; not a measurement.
{"formula": "CuAu4Ge", "space_group": "C2/m", "property": "relaxed structure and formation energy", "method": {"name": "r²SCAN", "program": "dft", "known_error": "On alloys and other crystals with few anions or none in our tests, it missed measured formation enthalpies by 0.05 eV per atom and volumes by 1.5% on average. Its competing phases and elements may have used any of our builds. Put on one zero, their energies agreed within 0.13 meV per atom in nine of ten, but about one magnetic run in fifty ended in another state."}, "notes": ["A learned potential took the relaxation's first steps, and DFT finished it. No distortion of lower symmetry was looked for, except any that an order of spins or orbitals brings, so the crystal may be unstable against one.", "The values with spin–orbit coupling rest on a further run, with no atom moved. All the others leave it out.", "The hull is built from a list of measured and predicted phases of these elements, in the same method. Most of those were relaxed by a learned potential and then loosely by DFT, which in a few left the potential's cell as it was.", "In our tests the cohesive energies of 22 transition metals missed by 0.4 eV per atom on average, and a compound carries its elements' errors in proportion.", "The states at the Fermi level are averaged over about 0.1 eV.", "A label such as Au1 counts that element's sites, in the structure's order.", "The formation energy is relative to fcc Cu, fcc Au and diamond Ge.", "Our list of phases has no other structure of this formula, so none was compared."], "structure": {"cell": {"a": 7.911, "b": 4.565, "c": 5.826, "beta": 91.93}, "sites": [["Cu", "2a", 0, 0, 0], ["Au", "4i", 0.1708, 0, 0.6118], ["Au", "4i", 0.3348, 0, 0.086], ["Ge", "2d", 0, 0.5, 0.5]], "relaxed_in": "r²SCAN", "before_relaxation": {"source": "a calculated one from the Alexandria database", "space_group": "C2/m", "cell": {"a": 8.132, "b": 4.684, "c": 5.696, "beta": 90.83}, "sites": [["Cu", "2a", 0, 0, 0], ["Au", "4i", 0.1687, 0, 0.602], ["Au", "4i", 0.3337, 0, 0.0792], ["Ge", "2d", 0, 0.5, 0.5]]}}, "values": {"formation_energy_eV_per_atom": 0.08, "energy_above_hull_meV_per_atom": 103, "cohesive_energy_eV_per_atom": 3.5, "band_gap_eV": 0.0, "states_at_fermi_level_per_eV_per_atom": 0.29, "unenhanced_sommerfeld_coefficient_mJ_per_K2_per_mol_of_atoms": 0.68, "density_g_per_cm3": 14.59, "volume_Å3_per_atom": 17.52, "magnetic_order": "none", "formation_energy_with_spin_orbit_eV_per_atom": 0.075, "band_gap_with_spin_orbit_eV": 0.0, "states_at_fermi_level_with_spin_orbit_per_eV_per_atom": 0.3, "dimensions_of_bonding": 3, "is_polar": false, "nearest_neighbours_Å": {"Cu–Au": 2.67, "Au–Ge": 2.7}, "neighbours": {"Cu": "8 Au (2 at 2.67, 2 at 2.68 and 4 at 2.69 Å)", "Au1": "1 Cu at 2.67 Å, 3 Ge (1 at 2.71 and 2 at 2.72 Å) and 7 Au at 2.88 to 3.37 Å", "Au2": "3 Cu (1 at 2.68 and 2 at 2.69 Å), 1 Ge at 2.70 Å and 7 Au at 2.81 to 3.37 Å", "Ge": "8 Au (2 at 2.70, 2 at 2.71 and 4 at 2.72 Å)"}, "shortest_distances_of_other_pairs_Å": {"Cu–Ge": 3.7}, "lowest_mixture_of_other_formulas": [{"formula": "CuAu2", "space_group": "I4/mmm", "share_of_atoms": 0.5, "formation_energy_eV_per_atom": -0.046, "structure_is_from": "Alexandria"}, {"formula": "Au", "share_of_atoms": 0.333}, {"formula": "Ge", "share_of_atoms": 0.167}], "energy_above_that_mixture_meV_per_atom": 103}, "notes_on_the_results": {"notes": ["No lower state came from starting with parallel or opposed spins."]}, "run_times": {"relaxation_and_ground_state": ["The learned potential PET-MAD, first guess at the structure, which DFT may not use (6 atoms): 10 s on 4 vCPUs (Intel Xeon).", "r²SCAN single point, 8 runs (6 atoms): from 11 s (84 k-points, spin-polarised) to 43 s (847 k-points) on 4 vCPUs (Intel Xeon), summing to 3.2 min.", "r²SCAN single point, 4 runs (12 atoms, spin-polarised, light settings): from 6 s (144 k-points) to 28 s (160 k-points) on 16 vCPUs, summing to 67 s.", "r²SCAN relaxation, 2 runs (6 atoms, 6 steps): 10 s (847 k-points) and 12 s (360 k-points) on 16 vCPUs.", "r²SCAN single point with band energies (6 atoms, 480 k-points, bands at 516 k-points): 7 s on 16 vCPUs (AMD EPYC).", "r²SCAN single point with density of states (6 atoms, 196 k-points, 1,568-point k-mesh for the density of states): 12 s on 16 vCPUs (Intel Xeon).", "r²SCAN+SOC single point with density of states (6 atoms, 196 k-points, 1,568-point k-mesh for the density of states): 49 s on 16 vCPUs (Intel Xeon).", "Together these used 55 vCPU-minutes."]}}